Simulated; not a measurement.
{"formula": "MgMnSiO5", "space_group": "P-1", "property": "orbital make-up of the electronic states", "method": {"name": "r²SCAN+U (U = 1.7 eV on Mn), with Löwdin's projections of the states", "program": "our DFT code", "known_error": "In our tests on eleven compounds of Cr to Ni, VASP's U, which acts on other orbitals than our DFT code's, gave the d states 1 to 9 points more of the valence edge, in one made the lowest empty state another band's, and moved the d states' centre up by up to 0.4 eV and the anion's p down by up to 0.6 in the five where those were compared, while another choice of orbitals often changes a share by 10 to 60% of itself."}, "notes": ["Our DFT code projects the states on free atoms' orbitals, made orthogonal by Löwdin's method, and our own script averages over energy, so counts and shares are approximate.", "A shell's centre is the mean energy of the middle 80% of its filled states, over all its element's atoms, and its marks are the means around their 10% and 90% points. Its count includes its share of the bonds, so a formally empty shell has one too.", "What a shell has below the lowest energy that is counted, as in the 2s bands of N, O and F, is left out, so its count can be short.", "Energies are from the valence-band top, and states are counted down to −12 eV. A shell may have gaps between its marks, so its centre is a mean and needn't be a level. Weight in a distant band can pull a mark far out, and the centre too.", "The U lowers the filled states of the shell that it acts on and raises the empty ones, so these figures depend on its size.", "The shares of the highest filled and the lowest empty state are means over any states that are degenerate with them. Those within 0.3 eV can differ, since a flatter band nearby can outweigh that state.", "The rest of the states lies in shells that aren't named, such as most elements' outer s, or in no orbital, as between the atoms. Most metals' empty p shells aren't projected on, so their neighbours' counts and shares take in part of that weight.", "The remaining notes are on the crystal's structure and ground state.", "In our tests on oxides, the gap in r²SCAN with a U missed measured ones by 0.5 eV on average, and was about as often too wide as too narrow.", "r²SCAN+U can choose the wrong magnetic order, or give one to a crystal that really has none."], "caution": "The crystal's structure or ground state is in some doubt; see the notes after the results.", "values": {"filled_shells": {"Mn 3d": {"electrons_per_atom": 4.8, "centre_eV": -4.04, "lower_mark_eV": -6.1, "upper_mark_eV": -1.3}, "Si 3p": {"electrons_per_atom": 0.9, "centre_eV": -4.83, "lower_mark_eV": -6.1, "upper_mark_eV": -2.4}, "O 2p": {"electrons_per_atom": 5.1, "centre_eV": -3.1, "lower_mark_eV": -6.0, "upper_mark_eV": -0.8}}, "shares_within_0.3_eV_of_the_valence_band_top_percent": {"O 2p": 85, "Mn 3d": 13, "the rest": 2}, "shares_within_0.3_eV_of_the_conduction_band_bottom_percent": {"Mn 3d": 58, "O 2p": 33, "Si 3p": 2, "the rest": 7}, "shares_of_the_highest_filled_state_percent": {"O 2p": 86, "Mn 3d": 12, "the rest": 2}, "shares_of_the_lowest_empty_state_percent": {"Mn 3d": 60, "O 2p": 31, "Si 3p": 2, "the rest": 8}}, "structure": {"cell": {"a": 5.048, "b": 5.313, "c": 6.762, "alpha": 105.61, "beta": 101.2, "gamma": 108.28}, "sites": [["Mg", "2i", 0.3508, 0.7117, 0.2701], ["Mn", "1a", 0, 0, 0], ["Mn", "1b", 0, 0, 0.5], ["Si", "2i", 0.3087, 0.6789, 0.7571], ["O", "2i", 0.0251, 0.6493, 0.8448], ["O", "2i", 0.1037, 0.9349, 0.2507], ["O", "2i", 0.2979, 0.3716, 0.6154], ["O", "2i", 0.3019, 0.8677, 0.5983], ["O", "2i", 0.4007, 0.2081, 0.0374]], "relaxed_in": "r²SCAN+U (U = 1.7 eV on Mn)", "starting_structure": "a calculated one from the Materials Project"}, "ground_state": {"method": "r²SCAN+U", "program": "our DFT code", "energy_above_hull_meV_per_atom": 62, "magnetic_order": "antiferromagnetic"}, "notes_on_the_results": {"notes": ["The remaining notes are on the crystal's structure and ground state.", "The crystal's relaxation moved far from the starting structure."]}, "run_times": {"this_property": ["Our DFT code, r²SCAN+U single point with density of states (32 atoms, 60 k-points, 630-point k-mesh for the density of states, spin-polarised): 3.0 min on 16 vCPUs (AMD EPYC)."]}}